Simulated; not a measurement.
{"formula": "Y2AlF9", "space_group": "P-3m1", "property": "spin–orbit splittings at the band edges", "method": {"name": "r²SCAN with spin–orbit coupling", "program": "dft", "known_error": "In our tests on 11 semiconductors with no atom heavier than tellurium, r²SCAN's split-off energies were typically 5% under the measured ones (in Carrier and Wei, arXiv:cond-mat/0403409), while its gaps are usually too narrow, and its spin splittings have had only one test against measurement (Sakano et al., arXiv:1205.3005)."}, "notes": ["The bands, and so the gap, were made self-consistent with spin–orbit coupling, with no atom moved.", "The crystal has an inversion, which with time reversal keeps every level twofold, so no band's spins are split.", "The remaining notes are on the crystal's structure and ground state.", "The gap of a halide in r²SCAN is typically 25 to 35% too narrow, by our tests."], "values": {"r²SCAN_gap_without_the_coupling_eV": 8.02, "r²SCAN_gap_with_the_coupling_eV": 8.01, "valence_top_at": "A", "conduction_bottom_at": "Γ", "valence_spin_splitting_meV": 0, "valence_spin_splitting_coefficient_α_eV_Å": 0, "conduction_spin_splitting_meV": 0, "conduction_spin_splitting_coefficient_α_eV_Å": 0}, "structure": {"cell": {"a": 5.77, "c": 7.152}, "sites": [["Y", "2d", "1/3", "2/3", 0.309], ["Al", "1a", 0, 0, 0], ["F", "3f", 0.5, 0, 0.5], ["F", "6i", 0.1487, 0.8513, 0.1445]], "relaxed_in": "r²SCAN", "starting_structure": "a calculated one, made by putting other elements into a structure from the Materials Project or the Crystallography Open Database and relaxing it with the learned potential PET-OMat"}, "ground_state": {"method": "r²SCAN", "program": "dft", "energy_above_hull_meV_per_atom": 73, "magnetic_order": "none"}, "notes_on_the_results": {"notes": ["Without the coupling, neither edge is a threefold level that lies clear of the other bands, so no split-off energy is given.", "The remaining notes are on the crystal's structure and ground state.", "The crystal's relaxation began in space group P321 with 12 atoms in the primitive cell, and ended within 0.03 Å of the higher symmetry of space group P-3m1."]}, "run_times": {"this_property": ["r²SCAN+SOC single point with band energies (12 atoms, 4×4×4 k-mesh, with a search for the band edges over many further k-points): 11 s on 16 vCPUs (AMD EPYC)."]}}